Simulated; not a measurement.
{"formula": "RbHgSb", "space_group": "P6_3/mmc", "property": "plasma frequency and Fermi velocity", "method": {"name": "r²SCAN+rVV10", "program": "The DFT code and BoltzTraP2 26.3.1", "known_error": "In our tests on 28 metals, its plasma frequencies missed the measured ones by 13% in the median and were mostly too high, most of all in the magnets Fe and FeSn, at 1.7 and 2.6 times the measured."}, "notes": ["The remaining notes are on the crystal's structure and ground state.", "The ground state's two gaps alone don't show whether spin–orbit coupling has inverted the bands."], "caution": "Some of these results are doubtful; see the notes after them.", "structure": {"cell": {"a": 4.839, "c": 10.67}, "sites": [["Rb", "2a", 0, 0, 0], ["Hg", "2c", "1/3", "2/3", 0.25], ["Sb", "2d", "1/3", "2/3", 0.75]], "relaxed_in": "r²SCAN+rVV10", "starting_structure": "a calculated one, made by putting other elements into a structure from the Materials Project or the Crystallography Open Database and relaxing it with the learned potential PET-OMat"}, "values": {"plasma_frequency_eV": null, "rms_fermi_velocity_1e5_m_per_s": null, "resistivity_times_mean_free_path_1e-16_ohm_m2": null}, "ground_state": {"method": "r²SCAN+rVV10", "program": "dft", "energy_above_hull_meV_per_atom": 0, "magnetic_order": "none"}, "notes_on_the_results": {"notes": ["The sums over the Fermi surface are at 300 K, without spin–orbit coupling. The plasma frequency is Drude's, unscreened. All electrons are taken to have one mean free path λ, which isn't calculated. Correlations that make electrons heavier are left out. The figures below failed a check, so they are only a guide, and aren't given as values.", "The plasma frequency is 0.80 eV in the ab plane and 0.13 along c, with a root mean square of 0.66. The root-mean-square velocity is 4.08 × 10⁵ m/s. On their own k-mesh, these sums have 0.036 states per eV and atom at the Fermi level.", "The resistivity times λ is 382 × 10⁻¹⁶ Ω m² in the ab plane and 6600 along c, with a harmonic mean of 557. A product of over 999 isn't given as a value, since it is only rough, and the k-mesh's noise can make it far too low.", "A plasma frequency under 0.2 eV may be mostly the k-mesh's noise.", "These figures fail our check of the slopes at some points, where the interpolated ones are about 8% too shallow.", "The remaining notes are on the crystal's structure and ground state.", "The ground state's bands, in r²SCAN+rVV10, touch or overlap only slightly, and that functional can close a real gap."]}, "run_times": {"this_property": ["r²SCAN+rVV10 single point with band energies, 2 runs (6 atoms, 256 k-points): 14 s (bands at 42 k-points) and 15 s (bands at 96 k-points) on 4 vCPUs (Intel Xeon).", "r²SCAN+rVV10 single point with band energies, 13 runs (6 atoms, 256 k-points): from 10 s (bands at 320 k-points) to 76 s (bands at 3,198 k-points) on 16 vCPUs (Intel Xeon), summing to 6.7 min.", "BoltzTraP2, band interpolation and Boltzmann transport, 5 runs (6 atoms, 4 bands): from 3 s (42 irreducible k-points) to 13 s (1,260 irreducible k-points) on 4 vCPUs (Intel Xeon), summing to 29 s.", "BoltzTraP2, band interpolation and Boltzmann transport, 2 runs (6 atoms, 4 bands): 1.7 min (3,523 irreducible k-points) and 12 min (9,594 irreducible k-points) on 32 vCPUs (AMD EPYC).", "Together these used 8.9 vCPU-hours."]}}